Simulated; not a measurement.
{"material": "amorphous Ti₀.₇Si₀.₃O₂ on InAlAs₂", "family": "amorphous insulators on silicon, germanium and other cubic channels", "design": {"channel": "InAlAs2", "host": "Ti", "guest": "Si", "share": 0.3, "nitrogen": 0}, "what": "one periodic stack of amorphous Ti₀.₇Si₀.₃O₂ and InAlAs₂(001), with two interfaces", "formula": "Al24In24Ti35As40O112Si15", "method": "A stack is periodic, with two abrupt interfaces on InAlAs₂(001), and has no native oxide, interlayer, hydrogen or fixed charge. Both of the channel's faces end in Al and In. The insulator has just enough extra anions to take the electrons of the faces' cut bonds. The channel is an unstrained, ordered cell of eight atoms, and not a random alloy. The insulator was melted and quenched between the faces by the learned potential PET-MAD, with every mass set to 25 u, under restraints that keep the channel whole, its back bonds free of anions, the anions apart and the film unpolarised. Then r²SCAN relaxed it for up to about eight steps at one k-point, with the channel's inner planes held, and lined up the two sides by the potentials at their atoms. The insulator's edges are medians over 6 cells of the glass alone, which PET-MAD quenched and r²SCAN relaxed. They are from PBE0 with 1/ε∞ of exact exchange, in one snapshot of PET-MAD's zero-point and 300 K vibrations. The channel's edges are HSE06's at r²SCAN's lattice, with the valence edge raised as spin–orbit coupling raises r²SCAN's. The code is our DFT code, but for the channel's lattice and spin–orbit shift and the glass's ε∞, which are VASP's.", "check_against_measurements": {"summary": "This method failed its check, against internal photoemission from one group on 12 channels and photoemission from seven groups on silicon. Between channels, a change in the insulator's conduction edge over the channel's valence edge was 0.68 eV off (root mean square), where 0.5 was allowed and predicting no change gives 0.70. A change of insulator was 0.69 eV off for electrons, against 0.64, and 0.87 for holes, against 0.92. Without silica, both were about twice as far off as predicting no change. Against internal photoemission, the conduction edges of insulators other than silica lay 0.5 eV too low on silicon, on average, and 0.5 eV too high on germanium. Barriers for holes were 0.7 eV too high on average, and Al₂O₃'s and HfO₂'s on silicon 0.9 to 2.3 eV too high. Nine of the alloy channels weren't compared, SiGe among them. The channel's gap, which the barrier for electrons subtracts, is unchecked, as are the density, the permittivity and the bonds.", "properties": {}}, "caveats": ["The potential feels no long-range field, and it sets where the ions near the interface end up, and so the interface's dipole. Melting eight pairs again in r²SCAN moved their mean barriers by up to 0.7 eV, and the standard errors leave that out.", "A stack has a gap if r²SCAN gives it over 0.3 eV at its one k-point. The others are averaged in, and the mean is unsound if they are the majority.", "By our own rule, a cell is partly crystallised if its cations' strongest Bragg peak is over half a perfect crystal's. Glassy ones have 0.15 to 0.4 of it, and some lie between.", "The hybrid's gaps of these glasses can miss those of real films by about 2 eV either way. Silica's is 9.9 eV against a measured 8.9 (Afanas'ev and Stesmans, 2000)."], "this_stack": {"electron_barrier_ev": 0.803, "hole_barrier_ev": 3.736, "r2scan_gap_at_one_k_point_ev": 1.114}, "mean_of_all_stacks": {"electron_barrier_ev": 0.887, "hole_barrier_ev": 3.653, "percent_with_a_gap": 100.0}, "partly_crystallised": false, "strongest_bragg_peak_of_the_cations": 0.185, "mean_atom_of_the_channel_faces": {"bonds_to_insulator_anions": 2.062, "bonds_to_insulator_cations": 0.25, "bonds_along_the_face": 0.0, "share_with_under_four_bonds": 0.188}, "largest_force_left_ev_angstrom": 0.134, "quench_ps": 13.8, "structure_from_learned_potential": {"lattice_angstrom": [[11.771, 0.0, 0.0], [0.0, 11.771, 0.0], [0.0, 0.0, 32.724]], "sites_fractional": [["Al", 0.9957, 0.0239, 0.4507], ["In", 0.2084, 0.2103, 0.4331], ["Al", 0.9113, 0.5214, 0.4715], ["In", 0.2587, 0.7679, 0.455], ["Al", 0.4886, 0.033, 0.4595], ["In", 0.7193, 0.1891, 0.4396], ["Al", 0.4826, 0.4956, 0.4408], ["In", 0.7014, 0.7111, 0.4444], ["As", 0.0939, 0.384, 0.4091], ["As", 0.3799, 0.1079, 0.3985], ["As", 0.0997, 0.8682, 0.4102], ["As", 0.3733, 0.6348, 0.403], ["As", 0.6066, 0.3571, 0.403], ["As", 0.8875, 0.1213, 0.3965], ["As", 0.593, 0.8736, 0.4063], ["As", 0.8696, 0.6124, 0.4052], ["Al", 0.0036, 0.2597, 0.3588], ["In", 0.2349, 0.9822, 0.3591], ["Al", 0.9951, 0.742, 0.3618], ["In", 0.2388, 0.491, 0.3621], ["Al", 0.4897, 0.2405, 0.3573], ["In", 0.739, 0.9841, 0.3595], ["Al", 0.496, 0.7496, 0.3586], ["In", 0.7422, 0.4869, 0.3589], ["As", 0.1142, 0.125, 0.3147], ["As", 0.3858, 0.375, 0.3147], ["As", 0.1142, 0.625, 0.3147], ["As", 0.3858, 0.875, 0.3147], ["As", 0.6142, 0.125, 0.3147], ["As", 0.8858, 0.375, 0.3147], ["As", 0.6142, 0.625, 0.3147], ["As", 0.8858, 0.875, 0.3147], ["Al", 0.0, 0.0, 0.2698], ["In", 0.25, 0.25, 0.2698], ["Al", 0.0, 0.5, 0.2698], ["In", 0.25, 0.75, 0.2698], ["Al", 0.5, 0.0, 0.2698], ["In", 0.75, 0.25, 0.2698], ["Al", 0.5, 0.5, 0.2698], ["In", 0.75, 0.75, 0.2698], ["As", 0.1142, 0.375, 0.2248], ["As", 0.3858, 0.125, 0.2248], ["As", 0.1142, 0.875, 0.2248], ["As", 0.3858, 0.625, 0.2248], ["As", 0.6142, 0.375, 0.2248], ["As", 0.8858, 0.125, 0.2248], ["As", 0.6142, 0.875, 0.2248], ["As", 0.8858, 0.625, 0.2248], ["Al", 0.0, 0.25, 0.1799], ["In", 0.25, 0.0, 0.1799], ["Al", 0.0, 0.75, 0.1799], ["In", 0.25, 0.5, 0.1799], ["Al", 0.5, 0.25, 0.1799], ["In", 0.75, 0.0, 0.1799], ["Al", 0.5, 0.75, 0.1799], ["In", 0.75, 0.5, 0.1799], ["As", 0.1142, 0.125, 0.1349], ["As", 0.3858, 0.375, 0.1349], ["As", 0.1142, 0.625, 0.1349], ["As", 0.3858, 0.875, 0.1349], ["As", 0.6142, 0.125, 0.1349], ["As", 0.8858, 0.375, 0.1349], ["As", 0.6142, 0.625, 0.1349], ["As", 0.8858, 0.875, 0.1349], ["Al", 0.0036, 0.9969, 0.0893], ["In", 0.2532, 0.2465, 0.0876], ["Al", 0.9975, 0.5034, 0.0906], ["In", 0.2497, 0.7522, 0.0886], ["Al", 0.493, 0.0057, 0.0899], ["In", 0.7485, 0.2509, 0.088], ["Al", 0.5012, 0.4994, 0.0901], ["In", 0.7538, 0.7453, 0.0881], ["As", 0.1011, 0.3744, 0.0469], ["As", 0.3987, 0.1344, 0.0416], ["As", 0.117, 0.8753, 0.0415], ["As", 0.387, 0.6228, 0.0454], ["As", 0.6055, 0.3745, 0.0438], ["As", 0.9018, 0.1335, 0.0462], ["As", 0.6079, 0.8739, 0.0483], ["As", 0.8974, 0.6262, 0.0399], ["Al", 0.9969, 0.2654, 0.991], ["In", 0.2407, 0.026, 0.0019], ["Al", 0.9948, 0.768, 0.9908], ["In", 0.2262, 0.5125, 0.0072], ["Al", 0.512, 0.287, 0.9785], ["In", 0.7604, 0.9975, 0.0136], ["Al", 0.488, 0.7605, 0.001], ["In", 0.7686, 0.4756, 0.0047], ["O", 0.2134, 0.9944, 0.8393], ["O", 0.1446, 0.6807, 0.8009], ["O", 0.387, 0.3946, 0.4587], ["Ti", 0.4331, 0.3001, 0.4988], ["O", 0.5696, 0.3672, 0.5137], ["O", 0.2184, 0.397, 0.6874], ["O", 0.0381, 0.0623, 0.5643], ["Ti", 0.8963, 0.7081, 0.5255], ["O", 0.3589, 0.1895, 0.8302], ["Ti", 0.762, 0.2911, 0.9369], ["O", 0.3507, 0.5495, 0.5602], ["O", 0.1721, 0.158, 0.7791], ["O", 0.0463, 0.0776, 0.8933], ["O", 0.7815, 0.7675, 0.6842], ["Ti", 0.369, 0.88, 0.923], ["Ti", 0.5235, 0.9202, 0.7628], ["O", 0.2173, 0.9621, 0.9408], ["O", 0.9393, 0.7345, 0.8585], ["Ti", 0.0737, 0.4323, 0.7097], ["O", 0.6399, 0.0527, 0.4733], ["O", 0.3238, 0.554, 0.916], ["Si", 0.6194, 0.2812, 0.8508], ["O", 0.1146, 0.6175, 0.8908], ["Ti", 0.6104, 0.304, 0.5732], ["Ti", 0.3754, 0.3533, 0.8188], ["O", 0.7321, 0.4596, 0.9411], ["O", 0.8007, 0.5176, 0.8273], ["O", 0.6896, 0.8115, 0.6122], ["Ti", 0.9172, 0.1139, 0.8667], ["O", 0.2232, 0.7301, 0.5136], ["O", 0.5822, 0.5725, 0.4706], ["O", 0.3735, 0.0237, 0.8941], ["O", 0.6528, 0.6115, 0.8731], ["O", 0.0398, 0.3107, 0.7389], ["Ti", 0.0856, 0.7996, 0.7718], ["O", 0.5344, 0.9902, 0.6209], ["O", 0.695, 0.2446, 0.6143], ["O", 0.9254, 0.6364, 0.6541], ["Ti", 0.2546, 0.6732, 0.5623], ["Ti", 0.4339, 0.6384, 0.7857], ["O", 0.403, 0.8619, 0.9763], ["O", 0.5803, 0.5982, 0.791], ["Si", 0.7353, 0.2622, 0.7344], ["Ti", 0.8299, 0.8911, 0.9358], ["O", 0.8887, 0.8744, 0.9897], ["O", 0.1714, 0.6408, 0.9684], ["O", 0.5975, 0.2695, 0.7312], ["O", 0.4338, 0.1562, 0.483], ["Ti", 0.3134, 0.9153, 0.7172], ["Ti", 0.1625, 0.3326, 0.6337], ["O", 0.4064, 0.1979, 0.6963], ["O", 0.1818, 0.5216, 0.7424], ["O", 0.1424, 0.1794, 0.9837], ["Ti", 0.7463, 0.9517, 0.5053], ["O", 0.8296, 0.0326, 0.8224], ["Ti", 0.9427, 0.9443, 0.5711], ["O", 0.6279, 0.0001, 0.7902], ["O", 0.2286, 0.1945, 0.9068], ["O", 0.3753, 0.1424, 0.6185], ["Ti", 0.8836, 0.671, 0.7111], ["O", 0.0012, 0.7502, 0.7284], ["O", 0.7404, 0.3954, 0.5507], ["Ti", 0.3315, 0.504, 0.6994], ["Ti", 0.7844, 0.1645, 0.6477], ["O", 0.5474, 0.9046, 0.7077], ["O", 0.3937, 0.3262, 0.7635], ["O", 0.1945, 0.1992, 0.659], ["Ti", 0.873, 0.8622, 0.8372], ["O", 0.1173, 0.6058, 0.5847], ["Ti", 0.6236, 0.9133, 0.6561], ["Si", 0.3179, 0.144, 0.6635], ["Si", 0.4515, 0.8913, 0.5295], ["O", 0.946, 0.4494, 0.5699], ["O", 0.9014, 0.5546, 0.9014], ["O", 0.11, 0.1017, 0.4645], ["O", 0.4231, 0.7678, 0.5494], ["O", 0.979, 0.746, 0.9377], ["O", 0.5903, 0.8816, 0.5368], ["O", 0.4208, 0.1966, 0.9504], ["O", 0.5552, 0.1955, 0.8813], ["O", 0.0189, 0.4598, 0.7991], ["O", 0.7131, 0.3525, 0.8779], ["Ti", 0.8373, 0.7571, 0.6299], ["O", 0.7857, 0.5743, 0.5002], ["Ti", 0.8764, 0.4829, 0.7764], ["O", 0.7357, 0.996, 0.9509], ["O", 0.5314, 0.363, 0.8271], ["O", 0.8042, 0.6288, 0.7622], ["O", 0.8707, 0.9961, 0.4779], ["O", 0.3745, 0.3516, 0.8843], ["O", 0.74, 0.7751, 0.9205], ["Si", 0.4658, 0.2999, 0.722], ["O", 0.8555, 0.318, 0.9827], ["O", 0.9016, 0.3855, 0.4918], ["O", 0.3406, 0.3291, 0.5412], ["Si", 0.2204, 0.6456, 0.9218], ["O", 0.6898, 0.205, 0.819], ["O", 0.5377, 0.1682, 0.5643], ["O", 0.7249, 0.0227, 0.6623], ["O", 0.6454, 0.2371, 0.9623], ["O", 0.8856, 0.9453, 0.8857], ["O", 0.337, 0.7927, 0.6866], ["O", 0.8373, 0.1849, 0.9045], ["O", 0.3347, 0.5928, 0.655], ["O", 0.2539, 0.3747, 0.9537], ["O", 0.7926, 0.2633, 0.6895], ["O", 0.4186, 0.9111, 0.4818], ["O", 0.0909, 0.2711, 0.5891], ["Si", 0.363, 0.425, 0.9258], ["O", 0.9288, 0.8742, 0.6212], ["O", 0.6137, 0.6186, 0.5581], ["Ti", 0.9935, 0.5521, 0.6074], ["Ti", 0.6525, 0.5165, 0.5193], ["Ti", 0.7612, 0.5051, 0.8875], ["Si", 0.3705, 0.4216, 0.5764], ["Ti", 0.0811, 0.2799, 0.7939], ["O", 0.5602, 0.6801, 0.9647], ["O", 0.9202, 0.1487, 0.623], ["Ti", 0.6012, 0.7189, 0.9142], ["O", 0.7763, 0.7946, 0.4976], ["O", 0.3367, 0.5309, 0.813], ["O", 0.4894, 0.7451, 0.6285], ["O", 0.98, 0.2179, 0.8288], ["O", 0.5026, 0.3993, 0.5917], ["Ti", 0.4082, 0.1787, 0.8971], ["O", 0.9424, 0.5193, 0.7226], ["O", 0.9923, 0.6272, 0.4953], ["Ti", 0.7128, 0.6439, 0.8116], ["O", 0.5003, 0.8221, 0.8981], ["O", 0.0405, 0.437, 0.6495], ["O", 0.4569, 0.7956, 0.7845], ["Si", 0.9913, 0.1824, 0.5816], ["O", 0.4558, 0.4142, 0.6946], ["O", 0.1916, 0.8929, 0.7488], ["O", 0.8984, 0.2349, 0.5498], ["O", 0.2722, 0.7634, 0.6084], ["O", 0.4688, 0.4178, 0.9566], ["Si", 0.7295, 0.0911, 0.7963], ["O", 0.2864, 0.3936, 0.6132], ["O", 0.2032, 0.3654, 0.8152], ["Si", 0.4636, 0.075, 0.59], ["O", 0.9847, 0.8817, 0.7994], ["Si", 0.8754, 0.3672, 0.54], ["O", 0.3891, 0.005, 0.7615], ["Si", 0.3581, 0.7258, 0.6442], ["Ti", 0.5668, 0.7526, 0.5786], ["Ti", 0.2834, 0.0791, 0.8016], ["O", 0.0434, 0.315, 0.9416], ["Si", 0.169, 0.2645, 0.9444], ["O", 0.2917, 0.0159, 0.6787], ["Si", 0.9848, 0.6634, 0.8976], ["O", 0.8763, 0.6654, 0.5806], ["O", 0.7993, 0.9866, 0.5554], ["Ti", 0.1726, 0.5272, 0.7973], ["O", 0.3935, 0.6082, 0.7362], ["O", 0.2745, 0.7653, 0.9077], ["Ti", 0.1926, 0.0412, 0.8939], ["O", 0.7703, 0.1378, 0.7521], ["O", 0.7885, 0.3654, 0.7609], ["O", 0.4008, 0.9948, 0.5567], ["O", 0.74, 0.7941, 0.8193], ["O", 0.9807, 0.8351, 0.5358]]}, "structure_after_r2scan": {"lattice_angstrom": [[11.771, 0.0, 0.0], [0.0, 11.771, 0.0], [0.0, 0.0, 32.724]], "sites_fractional": [["Al", 0.0066, 0.032, 0.4497], ["In", 0.2173, 0.2207, 0.4347], ["Al", 0.9309, 0.5338, 0.4709], ["In", 0.2357, 0.7468, 0.4553], ["Al", 0.5056, 0.0452, 0.4622], ["In", 0.7301, 0.2027, 0.4403], ["Al", 0.4949, 0.5058, 0.4426], ["In", 0.7133, 0.7235, 0.4449], ["As", 0.0991, 0.389, 0.4093], ["As", 0.3868, 0.1151, 0.4018], ["As", 0.1004, 0.8702, 0.41], ["As", 0.3759, 0.6376, 0.4045], ["As", 0.6104, 0.3632, 0.4036], ["As", 0.892, 0.1263, 0.3967], ["As", 0.598, 0.8798, 0.4074], ["As", 0.8746, 0.6186, 0.4051], ["Al", 0.0081, 0.2636, 0.3588], ["In", 0.2429, 0.9882, 0.3607], ["Al", 0.9965, 0.7454, 0.3608], ["In", 0.2436, 0.4937, 0.3618], ["Al", 0.4928, 0.2437, 0.3578], ["In", 0.7429, 0.9888, 0.3599], ["Al", 0.4992, 0.7538, 0.3595], ["In", 0.7461, 0.4915, 0.359], ["As", 0.1142, 0.125, 0.3147], ["As", 0.3858, 0.375, 0.3147], ["As", 0.1142, 0.625, 0.3147], ["As", 0.3858, 0.875, 0.3147], ["As", 0.6142, 0.125, 0.3147], ["As", 0.8858, 0.375, 0.3147], ["As", 0.6142, 0.625, 0.3147], ["As", 0.8858, 0.875, 0.3147], ["Al", 0.0, 0.0, 0.2698], ["In", 0.25, 0.25, 0.2698], ["Al", 0.0, 0.5, 0.2698], ["In", 0.25, 0.75, 0.2698], ["Al", 0.5, 0.0, 0.2698], ["In", 0.75, 0.25, 0.2698], ["Al", 0.5, 0.5, 0.2698], ["In", 0.75, 0.75, 0.2698], ["As", 0.1142, 0.375, 0.2248], ["As", 0.3858, 0.125, 0.2248], ["As", 0.1142, 0.875, 0.2248], ["As", 0.3858, 0.625, 0.2248], ["As", 0.6142, 0.375, 0.2248], ["As", 0.8858, 0.125, 0.2248], ["As", 0.6142, 0.875, 0.2248], ["As", 0.8858, 0.625, 0.2248], ["Al", 0.0, 0.25, 0.1799], ["In", 0.25, 0.0, 0.1799], ["Al", 0.0, 0.75, 0.1799], ["In", 0.25, 0.5, 0.1799], ["Al", 0.5, 0.25, 0.1799], ["In", 0.75, 0.0, 0.1799], ["Al", 0.5, 0.75, 0.1799], ["In", 0.75, 0.5, 0.1799], ["As", 0.1142, 0.125, 0.1349], ["As", 0.3858, 0.375, 0.1349], ["As", 0.1142, 0.625, 0.1349], ["As", 0.3858, 0.875, 0.1349], ["As", 0.6142, 0.125, 0.1349], ["As", 0.8858, 0.375, 0.1349], ["As", 0.6142, 0.625, 0.1349], ["As", 0.8858, 0.875, 0.1349], ["Al", 0.0035, 0.9977, 0.0891], ["In", 0.255, 0.2452, 0.0882], ["Al", 0.9985, 0.5039, 0.0905], ["In", 0.2506, 0.7508, 0.0892], ["Al", 0.4928, 0.0064, 0.0902], ["In", 0.7518, 0.2493, 0.0887], ["Al", 0.5034, 0.4979, 0.0909], ["In", 0.7535, 0.7459, 0.0896], ["As", 0.1059, 0.3751, 0.0471], ["As", 0.4012, 0.137, 0.0412], ["As", 0.1188, 0.8762, 0.042], ["As", 0.3928, 0.6241, 0.0469], ["As", 0.6103, 0.3742, 0.0446], ["As", 0.9048, 0.1369, 0.045], ["As", 0.6096, 0.8746, 0.0497], ["As", 0.8971, 0.6312, 0.0412], ["Al", 0.0076, 0.2693, 0.9904], ["In", 0.2453, 0.0239, 0.0023], ["Al", 0.9883, 0.7766, 0.994], ["In", 0.2364, 0.5114, 0.0087], ["Al", 0.5248, 0.2901, 0.9797], ["In", 0.7551, 0.0051, 0.0152], ["Al", 0.4938, 0.7599, 0.0024], ["In", 0.7708, 0.4804, 0.0057], ["O", 0.2398, 0.9958, 0.8379], ["O", 0.1665, 0.6934, 0.8035], ["O", 0.3987, 0.4115, 0.4643], ["Ti", 0.4497, 0.3143, 0.5021], ["O", 0.5872, 0.3806, 0.5169], ["O", 0.2359, 0.4086, 0.6914], ["O", 0.0623, 0.0775, 0.5675], ["Ti", 0.9184, 0.7224, 0.5245], ["O", 0.3753, 0.1946, 0.8311], ["Ti", 0.7758, 0.2979, 0.9378], ["O", 0.3785, 0.5609, 0.5655], ["O", 0.1864, 0.1656, 0.7814], ["O", 0.0612, 0.0722, 0.8881], ["O", 0.8049, 0.7856, 0.6843], ["Ti", 0.3842, 0.8807, 0.9239], ["Ti", 0.5442, 0.9252, 0.7626], ["O", 0.2276, 0.9632, 0.9401], ["O", 0.9551, 0.7427, 0.8637], ["Ti", 0.0908, 0.4447, 0.712], ["O", 0.6584, 0.061, 0.4754], ["O", 0.3406, 0.5528, 0.9134], ["Si", 0.6347, 0.2872, 0.8522], ["O", 0.1295, 0.62, 0.8921], ["Ti", 0.6359, 0.3147, 0.5746], ["Ti", 0.3902, 0.3637, 0.8216], ["O", 0.7406, 0.4667, 0.9414], ["O", 0.8173, 0.5293, 0.8281], ["O", 0.7153, 0.8223, 0.6136], ["Ti", 0.9303, 0.1226, 0.8668], ["O", 0.2436, 0.7343, 0.5169], ["O", 0.5992, 0.5808, 0.4718], ["O", 0.3894, 0.0245, 0.8952], ["O", 0.6662, 0.6162, 0.8735], ["O", 0.0553, 0.3228, 0.7411], ["Ti", 0.1001, 0.81, 0.7754], ["O", 0.5644, 0.0028, 0.6259], ["O", 0.728, 0.2611, 0.6147], ["O", 0.9475, 0.6511, 0.6554], ["Ti", 0.2822, 0.6848, 0.5658], ["Ti", 0.4498, 0.6466, 0.7893], ["O", 0.4099, 0.8619, 0.9775], ["O", 0.5931, 0.5985, 0.7921], ["Si", 0.7516, 0.2706, 0.7362], ["Ti", 0.8226, 0.9038, 0.9375], ["O", 0.8877, 0.8864, 0.9893], ["O", 0.1998, 0.6391, 0.9684], ["O", 0.614, 0.2793, 0.7336], ["O", 0.458, 0.172, 0.4854], ["Ti", 0.3195, 0.9298, 0.7178], ["Ti", 0.1867, 0.3502, 0.635], ["O", 0.4218, 0.2085, 0.7001], ["O", 0.1944, 0.5349, 0.7453], ["O", 0.1503, 0.1803, 0.9836], ["Ti", 0.7636, 0.9625, 0.5071], ["O", 0.8449, 0.0407, 0.8231], ["Ti", 0.9656, 0.9587, 0.5696], ["O", 0.6394, 0.0094, 0.7925], ["O", 0.2408, 0.1934, 0.9073], ["O", 0.4045, 0.1566, 0.6222], ["Ti", 0.8975, 0.6825, 0.7122], ["O", 0.0129, 0.7577, 0.7333], ["O", 0.764, 0.4039, 0.5496], ["Ti", 0.3493, 0.5152, 0.7025], ["Ti", 0.8154, 0.1819, 0.6488], ["O", 0.592, 0.9119, 0.7102], ["O", 0.4099, 0.3377, 0.7661], ["O", 0.2159, 0.2159, 0.6599], ["Ti", 0.8884, 0.8671, 0.8412], ["O", 0.144, 0.6166, 0.5881], ["Ti", 0.6631, 0.9258, 0.6585], ["Si", 0.3378, 0.1578, 0.6653], ["Si", 0.474, 0.9038, 0.5335], ["O", 0.967, 0.4641, 0.5717], ["O", 0.917, 0.5556, 0.9029], ["O", 0.1207, 0.1078, 0.465], ["O", 0.4448, 0.7789, 0.5526], ["O", 0.9948, 0.7395, 0.9428], ["O", 0.6129, 0.8913, 0.5414], ["O", 0.4365, 0.1981, 0.9509], ["O", 0.5712, 0.2006, 0.8825], ["O", 0.0331, 0.4761, 0.8008], ["O", 0.7315, 0.3569, 0.8783], ["Ti", 0.8646, 0.7716, 0.6295], ["O", 0.808, 0.5838, 0.5012], ["Ti", 0.8913, 0.4931, 0.7769], ["O", 0.7199, 0.9995, 0.9522], ["O", 0.5461, 0.3714, 0.8299], ["O", 0.8146, 0.6368, 0.7621], ["O", 0.8879, 0.0041, 0.4804], ["O", 0.3867, 0.3502, 0.8852], ["O", 0.7527, 0.7722, 0.9247], ["Si", 0.4828, 0.3115, 0.7248], ["O", 0.8681, 0.3289, 0.983], ["O", 0.9296, 0.4, 0.4929], ["O", 0.3656, 0.3393, 0.5475], ["Si", 0.2394, 0.6457, 0.9216], ["O", 0.7039, 0.2122, 0.8199], ["O", 0.5666, 0.1765, 0.5683], ["O", 0.7645, 0.0362, 0.6621], ["O", 0.6599, 0.2431, 0.9635], ["O", 0.8861, 0.9539, 0.8883], ["O", 0.3704, 0.8102, 0.6901], ["O", 0.8552, 0.1883, 0.9076], ["O", 0.3513, 0.6092, 0.6598], ["O", 0.2658, 0.3741, 0.954], ["O", 0.8104, 0.2767, 0.6918], ["O", 0.4429, 0.9284, 0.487], ["O", 0.1231, 0.29, 0.5887], ["Si", 0.375, 0.4251, 0.9265], ["O", 0.9548, 0.8892, 0.6199], ["O", 0.6382, 0.6286, 0.5596], ["Ti", 0.0163, 0.5667, 0.6087], ["Ti", 0.6736, 0.5277, 0.5197], ["Ti", 0.7759, 0.511, 0.8884], ["Si", 0.3995, 0.4327, 0.5816], ["Ti", 0.097, 0.2876, 0.7956], ["O", 0.5702, 0.6784, 0.9674], ["O", 0.9554, 0.1789, 0.6268], ["Ti", 0.6135, 0.7165, 0.9171], ["O", 0.7937, 0.8041, 0.4987], ["O", 0.3528, 0.5357, 0.8157], ["O", 0.5137, 0.7486, 0.6309], ["O", 0.992, 0.2313, 0.8304], ["O", 0.5322, 0.4099, 0.5962], ["Ti", 0.4239, 0.1796, 0.8979], ["O", 0.9561, 0.5293, 0.7234], ["O", 0.0137, 0.6434, 0.4927], ["Ti", 0.7251, 0.6502, 0.8127], ["O", 0.5185, 0.824, 0.901], ["O", 0.0635, 0.4518, 0.6511], ["O", 0.4822, 0.8023, 0.7873], ["Si", 0.0213, 0.2009, 0.5834], ["O", 0.4746, 0.4266, 0.6977], ["O", 0.1982, 0.9054, 0.7492], ["O", 0.9273, 0.2501, 0.5515], ["O", 0.2959, 0.7776, 0.6121], ["O", 0.4805, 0.4195, 0.9572], ["Si", 0.744, 0.0983, 0.7973], ["O", 0.3187, 0.4091, 0.62], ["O", 0.2162, 0.3743, 0.8173], ["Si", 0.4921, 0.085, 0.5947], ["O", 0.0042, 0.8914, 0.8049], ["Si", 0.9005, 0.3811, 0.5406], ["O", 0.4051, 0.0074, 0.7595], ["Si", 0.3829, 0.7395, 0.6474], ["Ti", 0.5895, 0.7611, 0.581], ["Ti", 0.3027, 0.0865, 0.8015], ["O", 0.055, 0.3157, 0.9405], ["Si", 0.1802, 0.2645, 0.9445], ["O", 0.3041, 0.0297, 0.6786], ["Si", 0.0005, 0.6651, 0.9015], ["O", 0.9026, 0.6811, 0.5809], ["O", 0.8205, 0.0005, 0.5574], ["Ti", 0.1859, 0.5379, 0.8004], ["O", 0.4053, 0.6205, 0.74], ["O", 0.2925, 0.7659, 0.9067], ["Ti", 0.2091, 0.0406, 0.8931], ["O", 0.7843, 0.1445, 0.753], ["O", 0.8056, 0.372, 0.7636], ["O", 0.4256, 0.0037, 0.563], ["O", 0.757, 0.7989, 0.8215], ["O", 0.0044, 0.8478, 0.5346]]}, "definitions": "The barrier for holes is the channel's valence edge less the insulator's, and that for electrons is the insulator's conduction edge less the channel's. By our own rule, the glass's valence edge passes over one filled level for every 20 anions, which in oxides usually puts it 0.2 to 0.7 eV under the highest, and with nitrogen can put it further. Its conduction edge passes over up to as many empty levels that are spread over fewer than ten atoms.", "run_times": ["r²SCAN and HSE06 on the channel's crystal in our DFT code (8 atoms): 322 s on 16 vCPUs (Intel Xeon).", "melt, quench and vibrations of the glass with PET-MAD, 6 runs (108 atoms): 1,566 to 6,342 s each on 4 vCPUs (AMD EPYC, Intel Xeon).", "r²SCAN relaxation of the glass in our DFT code, 6 runs (108 atoms): 240 to 844 s each on 16 vCPUs (AMD EPYC, Intel Xeon).", "levels of the glass in our DFT code, once with HSE06 and twice with dielectric-dependent PBE0, 6 runs (108 atoms): 323 to 597 s each on 16 vCPUs (AMD EPYC, Intel Xeon).", "melt and quench of the insulator on the channel with PET-MAD, 10 runs (250 atoms): 665 to 2,977 s each on 16 vCPUs (AMD EPYC, Intel Xeon).", "r²SCAN relaxation of the stack in our DFT code, 10 runs (250 atoms): 241 to 758 s each on 16 vCPUs (AMD EPYC, Intel Xeon)."]}